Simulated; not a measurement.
{"formula": "HoNiSb", "space_group": "F-43m", "property": "relaxed structure and ground state", "method": {"name": "r²SCAN+D4", "program": "our DFT code", "in_general": "The crystal is relaxed with density functional theory in our DFT code, a plane-wave PAW code, using r²SCAN+D4, with spin. That is r²SCAN, a meta-GGA functional, with the D4 correction for dispersion forces. DFT starts from a learned potential's guess (PET-MAD or PET-OMat) where that lies near the starting structure, and from the starting structure too where the guess goes far. A few collinear magnetic orders are tried wherever a moment survives, and the relaxation keeps the starting symmetry unless such an order lowers it. All this is at 0 K, for perfectly ordered crystals, without zero-point energy, spin–orbit coupling or a Hubbard U. D4 adds an attraction between pairs of atoms, whose strength goes by their elements, their numbers of neighbours and their estimated charges, and a term for triples. For many elements the pairs' strength can change abruptly with the number of neighbours, which put steps of up to 40 meV per atom in the energies of their measured crystals as we scaled the cells. Such steps turned up with Be, Na, Mg, K, Ca, Cr, Mn, Fe, Co, Ni, Rb, Sr, Tc, Ru, Pd, In, Sn, Cs, Ba, Eu, Re, Os, Tl and Pb, though seldom with some of them. Smaller ones, of up to about 7 meV per atom, also turned up with some of the other elements, most often Mo and W.", "caveats": ["Holding 4f in the core leaves false steps in formation energy. Beyond La's own error against measurement, our sesquioxides in plain r²SCAN are bound too weakly by 0.4 eV for each Pr, 0.25 for Nd and 0.1 for Sm, and too strongly by up to 0.1 for Tb to Er and 0.2 for Tm.", "The steps are smaller in alloys. The energy above competing phases mostly cancels these steps. A frozen 4f shell overstates the lanthanides' contraction. In our r²SCAN tests against measured cells, insulators' volumes were typically 2% too large with Pr or Nd and 1 to 2% too small with Dy to Tm, against 0.5% too large with Y, La or Lu.", "Our PAW files hold the 4f electrons of Ho in the core, as those of a trivalent ion, so its 4f moments and levels are left out unless a method treats that shell by name."]}, "notes": ["Ho is calculated as trivalent, with its 4f electrons held in the core, so their moment and levels are left out. Its PAW file is pslibrary's, regenerated by Quantum ESPRESSO 7.5's atomic code with an added f projector that was set by agreement with VASP.", "Holding 4f in the core leaves false steps in formation energy. Beyond La's own error against measurement, our sesquioxides in plain r²SCAN are bound too weakly by 0.4 eV for each Pr, 0.25 for Nd and 0.1 for Sm, and too strongly by up to 0.1 for Tb to Er and 0.2 for Tm. Gd's and Lu's, with 4f in the valence, are 0.15 and 0.2 too weak on that scale. The steps are smaller in alloys. The energy above competing phases mostly cancels these steps. A frozen 4f shell overstates the lanthanides' contraction. In our r²SCAN tests against measured cells, insulators' volumes were typically 2% too large with Pr or Nd and 1 to 2% too small with Dy to Tm, against 0.5% too large with Y, La or Lu.", "The dispersion term of r²SCAN+D4 can change abruptly with an atom's number of neighbours. As we scaled measured crystals' cells, this put steps of up to 12 meV per atom in the energies of some with Ni. We didn't check this crystal or its elements' references for such a step. One could make its cell and energy wrong."], "values": {"volume_Å3_per_atom": 20.51, "density_g_per_cm3": 9.32, "formation_energy_eV_per_atom": -1.02, "band_gap_eV": 0.4, "least_direct_gap_eV": 1.34, "magnetic_order_without_4f_moments": "none"}, "structure": {"cell": {"a": 6.267}, "sites": [["Ho", "4a", 0, 0, 0], ["Ni", "4c", 0.25, 0.25, 0.25], ["Sb", "4b", 0.5, 0.5, 0.5]], "relaxed_in": "r²SCAN+D4", "starting_structure": "a measured one from the Crystallography Open Database", "before_relaxation": {"space_group": "F-43m", "cell": {"a": 6.29}, "sites": [["Ho", "4a", 0, 0, 0], ["Ni", "4c", 0.25, 0.25, 0.25], ["Sb", "4b", 0.5, 0.5, 0.5]]}}, "measured": ["Measured at an unlisted temperature: a = 6.290 Å (Proc. Rare Earth Res. Conf., 11th 2, 642, 1974; COD 1537832). The relaxed volume is 1.1% smaller."], "notes_on_the_results": {"notes": ["Relaxed HoNiSb: space group F-43m, 3 atoms in the primitive cell, 20.51 Å³ per atom, 9.32 g/cm³", "Neighbours: Ho has 4 Ni at 2.71 Å and 6 Sb at 3.13 Å. Ni has 4 Ho at 2.71 Å and 4 Sb at 2.71 Å. Sb has 4 Ni at 2.71 Å and 6 Ho at 3.13 Å.", "Formation energy: −1.020 eV per atom, from hcp Ho (space group P6_3/mmc, with weak ferromagnetic 5d moments in r²SCAN+D4), ferromagnetic fcc Ni (space group Fm-3m) and rhombohedral Sb (space group R-3m).", "Magnetism: no moments survive from a start with parallel spins. Ho's 4f moment is left out, since its 4f electrons are held in the core.", "Band gap (r²SCAN+D4): 0.40 eV, indirect, from Γ to X. The least direct gap is 1.34 eV, at a point near k = (0.17, 0.06, 0). Here k is in the reciprocal axes of the conventional cell."]}, "run_times": {"this_calculation": ["The learned potential PET-OMat, first guess at the structure, which DFT may not use (3 atoms): 7 s on 4 vCPUs (Intel Xeon).", "Our DFT code, r²SCAN+D4 single point, 3 runs (3 atoms): from 6 s (9×9×9 k-mesh) to 9 s (5×5×5 k-mesh, spin-polarised) on 4 vCPUs (Intel Xeon), summing to 22 s.", "Our DFT code, r²SCAN+D4 relaxation (3 atoms, 7×7×7 k-mesh, 5 steps): 17 s on 4 vCPUs (Intel Xeon).", "Our DFT code, r²SCAN+D4 single point with band energies, 3 runs (3 atoms, 7×7×7 k-mesh): from 5 s (bands at 15 k-points) to 7 s (bands at 11 k-points) on 4 vCPUs (Intel Xeon), summing to 19 s.", "Together these used 4.3 vCPU-minutes."]}}